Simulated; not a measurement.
{"formula": "AgInTe2", "space_group": "I-42d", "property": "core-level shift in X-ray photoemission", "of": {"line": "In 3d", "reference": "indium, in space group 139"}, "method": {"name": "r²SCAN without spin–orbit coupling, with a core electron taken out of one atom in a supercell of 64 atoms, and the valence electrons relaxed (ΔSCF). Our own script subtracts the reference crystal's result", "program": "VASP 6.6.1, with our DFT code and pydefect 0.10.1 for a charged supercell's images", "known_error": "In our tests on 31 lines of mostly covalent crystals with a gap and no oxygen or halogen, it missed the measured shifts by 0.3 eV on average, usually too high, and by about 0.9 in diamond, AlN and ZnS, while in ionic oxides most shifts were about 1 eV too high."}, "notes": ["The hole leaves the supercell charged. The screening part includes a correction of +0.16 eV for its periodic images, with the electrons' permittivity of 9.7 to 9.9 that our DFT code gives in r²SCAN.", "Counted from the valence band's top, as the known error's measurements of such crystals are too, a shift tells as much of that top as of the atom's charge. Counted from the Fermi level, as most spectra are, the line would lie higher by up to that top's real distance from the conduction band. The top is r²SCAN's, whose error differs between kinds of state, so a small shift between two crystals with unlike tops may be the functional's.", "If the valence band's top is mainly of the p states of Te, spin–orbit coupling would raise it, and the shift with it, by tenths of an eV.", "A positive shift is a higher binding energy than the reference's. The initial-state part is from the level's depth in the ground state, and the screening part is positive where the hole is screened less well than in the reference. Satellites, vibrations and surfaces are left out.", "The level's depth is from the crystal's own cell, and the screening part from two runs of the supercell with the same settings, with the hole and without. There the hole's atom is a species of its own, and the others may have softer PAW files.", "The reference was calculated at its measured structure.", "The remaining notes are on the crystal's structure and ground state.", "r²SCAN+rVV10 puts Cu's and Ag's filled d levels too high, so such a compound's gap is typically 0.6 to 1.1 eV too narrow, and can close.", "With spin–orbit coupling a gap in r²SCAN+rVV10 is usually too narrow, so it needn't be nearer the real one than the gap without."], "values": {"binding_energy_from_the_valence_band_top_eV": 444.48, "binding_energy_shift_eV": 0.58, "initial_state_part_eV": 0.03, "screening_part_eV": 0.55, "counted_from": "the valence band's top", "reference_counted_from": "the Fermi level"}, "structure": {"cell": {"a": 6.476, "c": 12.758}, "sites": [["Ag", "4a", 0, 0, 0], ["In", "4b", 0, 0, 0.5], ["Te", "8d", 0.2457, 0.25, 0.125]], "relaxed_in": "r²SCAN+rVV10", "starting_structure": "a measured one from the Crystallography Open Database"}, "ground_state": {"method": "r²SCAN+rVV10", "program": "our DFT code", "energy_above_hull_meV_per_atom": 0, "magnetic_order": "none"}, "run_times": {"this_property": ["Our DFT code, r²SCAN DFPT permittivity and Born charges with their ground state (8 atoms, 147 k-points, 147-point k-mesh for the density and further k-points of its own for the field's response): 49 s on 16 vCPUs (AMD EPYC).", "pydefect, image-charge correction: 2 s on 4 vCPUs (AMD EPYC).", "Its runs, timed or not, include those on its reference."]}}